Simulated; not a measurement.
{"formula": "Rb2Ba6Sb5HO", "space_group": "I4/mcm", "property": "spin–orbit splittings at the band edges", "method": {"name": "r²SCAN with spin–orbit coupling", "program": "dft", "known_error": "In our tests on 11 semiconductors with no atom heavier than tellurium, r²SCAN's split-off energies were typically 5% under the measured ones (in Carrier and Wei, arXiv:cond-mat/0403409), while its gaps are usually too narrow, and its spin splittings have had only one test against measurement (Sakano et al., arXiv:1205.3005)."}, "notes": ["The bands, and so the gap, were made self-consistent with spin–orbit coupling, with no atom moved.", "The crystal has an inversion, which with time reversal keeps every level twofold, so no band's spins are split.", "Coordinates of k are in the reciprocal axes of the conventional cell.", "The remaining notes are on the crystal's structure and ground state.", "Without spin–orbit coupling, a narrow gap in r²SCAN+rVV10 of a compound of Sb, Te, Hg or Tl can be too wide as well as too narrow."], "structure": {"cell": {"a": 8.822, "c": 28.066}, "sites": [["Rb", "8h", 0.1677, 0.6677, 0], ["Ba", "8f", 0, 0, 0.0932], ["Ba", "16l", 0.1586, 0.6586, 0.194], ["Sb", "4a", 0, 0, 0.25], ["Sb", "16l", 0.116, 0.616, 0.3974], ["O", "4b", 0, 0.5, 0.25], ["H", "4c", 0, 0, 0]], "relaxed_in": "r²SCAN+rVV10", "starting_structure": "a calculated one from the Materials Project"}, "values": {"r²SCAN_gap_without_the_coupling_eV": 1.12, "r²SCAN_gap_with_the_coupling_eV": 1.08, "valence_top_at": "zone-boundary point k = (0.5, 0.5, 0)", "conduction_bottom_at": "near k = (0.5, 0, 0)", "valence_spin_splitting_meV": 0, "valence_spin_splitting_coefficient_α_eV_Å": 0, "conduction_spin_splitting_meV": 0, "conduction_spin_splitting_coefficient_α_eV_Å": 0}, "ground_state": {"method": "r²SCAN+rVV10", "program": "dft", "energy_above_hull_meV_per_atom": 16, "magnetic_order": "none"}, "notes_on_the_results": {"notes": ["Without the coupling, neither edge is a threefold level that lies clear of the other bands, so no split-off energy is given."]}, "run_times": {"this_property": ["r²SCAN single point (30 atoms, 9 k-points): 18 s on 4 vCPUs (AMD EPYC).", "r²SCAN single point (30 atoms, 36 k-points): 17 s on 16 vCPUs (AMD EPYC).", "r²SCAN single point with band energies, 2 runs (30 atoms, 9 k-points): 26 s (bands at 37 k-points) and 27 s (bands at 32 k-points) on 16 vCPUs (AMD EPYC).", "r²SCAN+SOC single point with band energies (30 atoms, 9 k-points, with a search for the band edges over many further k-points): 62 s on 16 vCPUs (AMD EPYC).", "Together these used 36 vCPU-minutes."]}}